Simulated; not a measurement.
{"formula": "NaTlWS4", "space_group": "P2_1/m", "property": "spin–orbit splittings at the band edges", "method": {"name": "r²SCAN with spin–orbit coupling", "program": "dft", "known_error": "In our tests on 11 semiconductors with no atom heavier than tellurium, r²SCAN's split-off energies were typically 5% under the measured ones (in Carrier and Wei, arXiv:cond-mat/0403409), while its gaps are usually too narrow, and its spin splittings have had only one test against measurement (Sakano et al., arXiv:1205.3005)."}, "notes": ["The bands, and so the gap, were made self-consistent with spin–orbit coupling, with no atom moved.", "The crystal has an inversion, which with time reversal keeps every level twofold, so no band's spins are split.", "Coordinates of k are in the reciprocal axes of the conventional cell.", "The remaining notes are on the crystal's structure and ground state.", "The gap in r²SCAN+rVV10 is typically 20 to 30% too narrow, by our tests."], "values": {"r²SCAN_gap_without_the_coupling_eV": 2.05, "r²SCAN_gap_with_the_coupling_eV": 2.04, "valence_top_at": "near k = (0.33, 0, −0.25)", "conduction_bottom_at": "Γ", "valence_spin_splitting_meV": 0, "valence_spin_splitting_coefficient_α_eV_Å": 0, "conduction_spin_splitting_meV": 0, "conduction_spin_splitting_coefficient_α_eV_Å": 0}, "structure": {"cell": {"a": 6.64, "b": 6.821, "c": 8.571, "beta": 107.85}, "sites": [["Na", "2e", 0.2326, 0.25, 0.0481], ["Tl", "2e", 0.2643, 0.25, 0.567], ["W", "2e", 0.7889, 0.25, 0.185], ["S", "2e", 0.59, 0.25, 0.3481], ["S", "2e", 0.6018, 0.25, 0.927], ["S", "4f", -0.0002, 0.006, 0.7606]], "relaxed_in": "r²SCAN+rVV10", "starting_structure": "a calculated one from the Alexandria database"}, "ground_state": {"method": "r²SCAN+rVV10", "program": "dft", "energy_above_hull_meV_per_atom": 25, "magnetic_order": "none"}, "notes_on_the_results": {"notes": ["Without the coupling, neither edge is a threefold level that lies clear of the other bands, so no split-off energy is given."]}, "run_times": {"this_property": ["r²SCAN single point (14 atoms, 24 k-points): 12 s on 4 vCPUs (Intel Xeon).", "r²SCAN single point (14 atoms, 120 k-points): 7 s on 16 vCPUs (Intel Xeon).", "r²SCAN single point with band energies (14 atoms, 24 k-points, bands at 85 k-points): 15 s on 16 vCPUs (Intel Xeon).", "r²SCAN single point with band energies, 3 runs (14 atoms, 24 k-points): from 14 s (bands at 10 k-points) to 23 s (bands at 34 k-points) on 4 vCPUs (Intel Xeon), summing to 56 s.", "r²SCAN+SOC single point with band energies (14 atoms, 24 k-points, with a search for the band edges over many further k-points): 20 s on 16 vCPUs (Intel Xeon).", "Together these used 16 vCPU-minutes."]}}